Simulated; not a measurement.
{"material": "amorphous Ge₆Te₆₀Se₃₄", "family": "selector and phase-change alloys", "design": {"base": "Te", "second": "Se", "second_percent": 34, "third": "Ge", "third_percent": 6, "fourth": null, "fourth_percent": 0}, "nominal_atomic_percent": {"Ge": 6.0, "Se": 34.0, "Te": 60.0}, "method": "One cell of this glass. A learned potential (a NEP) made a melt of about 100 atoms at 1400 K. The DFT code then cooled it on r²SCAN+rVV10's own forces, from 1200 to 300 K at 14 K/ps under 0.3 GPa, at Γ, with large-core PAW datasets, a cutoff of 300 eV, a smearing of 0.15 eV, steps of 10 fs and a loose convergence of the electrons. It then relaxed the atoms and the volume at 0 K, with its usual datasets. One cell's values scatter about the glass's. The load was chosen to bring six trial glasses near their measured densities when a learned potential cooled them. So fast a quench leaves more disorder than a real glass has, and the composition may really crystallise or unmix. The DFT code calculated the cells in r²SCAN+rVV10 at Γ, without spin. A cell counts as relaxed if no force is over 0.15 eV/Å. A learned potential proposes how the ions follow a strain or a field, and directions in which it slides are pinned. That can leave one cell's modulus a fifth too high. The moduli are Voigt's averages, an upper bound. Neighbours are counted within 0.4 Å of the sum of their covalent radii but not across four-membered rings, and their means are over the atoms. The mean bond length averages each kind of bond's median. The formation energy is from the elements' crystals, in the same build and at the same cutoff but on their own k-meshes, with no correction. The electrons' responses are plain r²SCAN's. ε∞ and the Born charges are by perturbation theory, on a shifted 2×2×2 mesh. The spectrum is the DFT code's, of independent electrons on a 2×2×2 mesh, with the empty bands raised by HSE06's shift. Tauc's line is fitted where α is 100,000 to 400,000 per cm. The index is at 1550 nm, from that spectrum alone. The index leaves out the defects' absorption, below the Tauc gap or under 0.25 eV in r²SCAN. From that cut up to the foot of the range of Tauc's fit, or to 0.2 eV above the cut if that is higher, ε₂ is capped by a curve of Tauc's form, (1 − cut/E)², which is scaled to meet the spectrum there, so that ε₂ falls to zero with no step. That shape is a choice. The cut, and the share of ε₂ that the cap keeps, are the whole glass's. A nearly gapless cell's index can be a fifth from the others'. In plain r²SCAN this cell's gap is 0.73 eV at Γ, but 0.49 eV on the spectrum's mesh, so a gap at Γ overstates its band gap.", "check_against_measurements": "None of these values has been checked against measurements.", "atoms_in_the_cell": {"Ge": 6, "Se": 34, "Te": 60}, "density_g_per_cm3": 5.156, "youngs_modulus_gpa": null, "mean_coordination": 2.24, "mean_bond_length_angstrom": 2.636, "formation_energy_ev_per_atom": 0.053, "static_dielectric_constant": 19.542, "refractive_index": 3.79, "tauc_gap_ev": 0.816, "bulk_modulus_gpa": null, "shear_modulus_gpa": null, "electronic_dielectric_constant": 13.178, "hse06_gap_between_levels_at_gamma_ev": 1.086, "failures": [], "structure_relaxed_by_dft": {"cubic_cell_side_angstrom": 15.141, "positions_angstrom": {"Ge": [[8.603, 12.61, 9.813], [6.35, 1.567, 2.731], [11.217, 3.462, 14.809], [7.938, 11.835, 13.157], [2.344, 8.997, 11.266], [8.184, 5.963, 10.982]], "Se": [[3.552, 2.793, 13.444], [14.969, 1.001, 6.409], [9.945, 13.107, 12.973], [0.569, 8.241, 12.587], [3.877, 4.677, 6.289], [5.92, 6.377, 10.265], [7.978, 2.496, 4.194], [5.059, 3.269, 9.716], [12.722, 8.484, 4.408], [8.596, 3.68, 11.545], [8.118, 5.414, 1.01], [14.035, 3.431, 11.617], [8.635, 10.24, 14.793], [1.335, 3.617, 1.572], [9.326, 3.393, 1.169], [13.461, 7.788, 0.733], [0.026, 6.074, 6.142], [6.96, 0.645, 0.618], [13.735, 13.577, 12.457], [11.585, 5.317, 13.389], [7.159, 11.109, 10.994], [1.593, 5.519, 0.058], [8.569, 7.39, 12.796], [5.841, 12.793, 13.73], [12.785, 3.435, 1.47], [12.49, 13.118, 6.982], [9.281, 6.67, 8.963], [4.422, 9.169, 12.45], [2.863, 12.749, 6.59], [0.434, 12.706, 6.67], [4.947, 3.506, 2.521], [11.181, 0.374, 1.47], [5.806, 11.427, 7.569], [12.17, 8.045, 11.311]], "Te": [[6.153, 2.972, 11.999], [11.569, 11.415, 1.397], [5.2, 14.812, 4.112], [3.238, 6.94, 1.256], [2.643, 0.449, 3.447], [7.08, 5.844, 4.991], [13.866, 9.706, 8.891], [8.073, 15.085, 10.347], [8.683, 12.284, 7.228], [8.942, 3.201, 7.726], [10.342, 8.876, 3.509], [2.447, 0.769, 14.53], [2.24, 5.733, 4.777], [2.544, 7.435, 9.167], [1.99, 4.368, 11.941], [11.748, 6.273, 9.304], [8.716, 0.448, 7.601], [12.077, 3.534, 4.775], [12.4, 12.345, 3.781], [14.795, 2.26, 0.295], [11.006, 12.06, 10.677], [0.096, 10.143, 6.61], [2.018, 2.122, 5.585], [5.469, 7.294, 6.812], [1.005, 2.206, 10.5], [11.752, 2.458, 11.043], [5.844, 4.442, 0.333], [2.376, 14.026, 12.453], [13.822, 6.637, 2.992], [5.777, 13.475, 1.052], [9.565, 6.856, 5.385], [9.933, 9.193, 11.481], [3.192, 10.511, 7.862], [3.292, 11.03, 1.806], [14.941, 13.669, 0.566], [7.388, 9.49, 6.804], [15.067, 13.117, 3.249], [3.484, 8.358, 4.913], [1.851, 11.365, 10.294], [13.379, 1.07, 4.435], [3.973, 0.96, 9.049], [0.324, 4.227, 8.002], [1.543, 8.824, 2.557], [8.522, 13.503, 3.845], [4.898, 6.689, 12.579], [7.014, 9.441, 3.235], [11.135, 7.085, 0.043], [4.863, 11.193, 4.022], [11.654, 3.498, 7.506], [9.724, 13.599, 1.052], [0.201, 6.13, 10.088], [12.253, 14.943, 8.8], [0.417, 11.03, 14.968], [14.512, 10.962, 12.388], [4.787, 14.526, 11.137], [9.788, 0.645, 4.503], [11.415, 1.201, 13.515], [14.577, 14.431, 10.219], [11.409, 10.913, 7.85], [6.576, 9.044, 0.573]]}}, "notes_on_the_results": {"why_null": "Values of youngs_modulus_gpa, bulk_modulus_gpa and shear_modulus_gpa that aren't known to be sound are left out."}, "run_times": ["melt and quench on a learned NEP in LAMMPS, and an anneal on PET-MAD-S 1.6, of which only 4 hot melts are used here, 6 runs (100 atoms): 619 to 651 s each on 4 vCPUs (Intel Xeon).", "r²SCAN+rVV10 dynamics in the DFT code, for one of a quench's four stages, 16 runs (100 atoms): 173 to 303 s each on one H100.", "r²SCAN+rVV10 relaxation, 4 runs (100 atoms): 207 to 440 s each on 8 vCPUs (AMD EPYC, Intel Xeon).", "r²SCAN optical spectrum and HSE06 levels in the DFT code, 4 runs (100 atoms): 155 to 538 s each on 16 vCPUs (AMD EPYC, Intel Xeon).", "r²SCAN+rVV10 elastic constants in the DFT code, with the ions' moves proposed by the learned potential PET-MAD-S 1.6, 4 runs (100 atoms): 291 to 492 s each on 16 vCPUs (AMD EPYC, Intel Xeon).", "r²SCAN response to a field in the DFT code, 3 runs (100 atoms): 35 to 41 s each on one H100.", "r²SCAN+rVV10 force constants in the DFT code, along moves proposed by the learned potential PET-MAD-S 1.6, 3 runs (100 atoms): 178 to 332 s each on 16 vCPUs (AMD EPYC, Intel Xeon)."]}